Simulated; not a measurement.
{"formula": "NdTeF", "space_group": "P4/nmm", "property": "effective masses", "method": {"name": "r²SCAN without spin–orbit coupling or phonons, as the bare bands' conductivity masses, averaged over each edge's carriers at 300 K", "program": "Our DFT code and BoltzTraP2 26.3.1", "known_error": "We have no test with 4f electrons in the core, and in our tests against HSE06 with spin–orbit coupling, r²SCAN's mean masses were 8% off for the electrons of 12 semiconductors and 13% off for the holes of nine, which were mostly too light."}, "notes": ["A carrier's mass is the harmonic mean over directions.", "The distance to the next band is the least at one k-point, among the states within 0.1 eV of the edge.", "Spin–orbit coupling on its heavy atoms can change the masses markedly.", "Real 4f levels, which are left out, can lie within the gap, and then take the place of a band edge.", "Spin–orbit coupling splits a degenerate valence top, and can make the holes' density-of-states mass lighter.", "The remaining notes are on the crystal's structure and ground state.", "Nd is calculated as trivalent, with its 4f electrons held in the core, so their moment and levels are left out. Its PAW file is pslibrary's, regenerated with an added f projector that was set by agreement with VASP.", "With spin–orbit coupling a gap in r²SCAN is usually too narrow, so it needn't be nearer the real one than the gap without.", "The ground state's values with spin–orbit coupling are our DFT code's without it, plus the changes that VASP finds in r²SCAN, since our DFT code can't add it with our PAW files that hold 4f electrons in the core."], "caution": "The crystal's structure or ground state is in some doubt; see the notes after the results.", "structure": {"origin_choice": 2, "cell": {"a": 4.215, "c": 7.583}, "sites": [["Nd", "2c", 0.25, 0.25, 0.1963], ["Te", "2c", 0.25, 0.25, 0.6453], ["F", "2a", 0.75, 0.25, 0]], "relaxed_in": "r²SCAN", "starting_structure": "a calculated one from the Materials Project"}, "values": {"electron_mass_mₑ": 0.38, "electron_masses_by_direction_mₑ": {"in the ab plane": 0.28, "along c": 1.1}, "electron_density_of_states_mass_mₑ": 0.45, "effective_density_of_conduction_states_at_300_K_per_cm3": 7.6e+18, "conduction_bottom_at": "Γ", "distance_to_the_next_conduction_band_eV": 1.04, "hole_mass_mₑ": 0.46, "hole_masses_by_direction_mₑ": {"in the ab plane": 0.31, "along c": 8.6}, "hole_density_of_states_mass_mₑ": 1.3, "effective_density_of_valence_states_at_300_K_per_cm3": 3.8e+19, "valence_top_at": "Γ", "distance_to_the_next_valence_band_eV": 0.0}, "ground_state": {"method": "r²SCAN", "program": "our DFT code", "energy_above_hull_meV_per_atom": 46, "magnetic_order_without_4f_moments": "none"}, "notes_on_the_results": {"notes": ["Two bands meet at the valence top.", "The remaining notes are on the crystal's structure and ground state.", "The ground state's band edges weren't searched for again with spin–orbit coupling, so its gap with that may be too wide.", "At its size, the gap in r²SCAN is typically 20 to 40% too narrow, by our tests, and can be under half the real one."]}, "run_times": {"this_property": ["Our DFT code, r²SCAN single point with band energies, 5 runs (6 atoms, 192 k-points): from 9 s (bands at 50 k-points) to 23 s (bands at 246 k-points) on 4 vCPUs (AMD EPYC), summing to 69 s.", "Our DFT code, r²SCAN single point with band energies, 2 runs (6 atoms, 192 k-points, bands at 320 k-points): 6 to 7 s each on 16 vCPUs (AMD EPYC).", "BoltzTraP2, band interpolation and Boltzmann transport (6 atoms, 4 bands, 543 irreducible k-points): 22 s on 4 vCPUs (AMD EPYC).", "Together these used 9.5 vCPU-minutes."]}}